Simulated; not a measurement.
{"formula": "TlHgAsS3", "space_group": "Cmce", "property": "surface energy and band edges", "of": {"face": "(0 0 1)", "termination": "Tl, with AsS2 at 0.93 Å beneath it as cut"}, "method": {"name": "r²SCAN+rVV10 on a slab, with HSE06 for the band edges that are marked so", "program": "dft", "known_error": "In our tests on ten faces, ionisation energies were on average 0.4 eV off in HSE06 and 0.8 in r²SCAN, and up to 1.1 and 1.7 too low (MgO), and seven faces' affinities 0.3 and 0.4 eV off on average, and up to 0.9 and 1.2; the surface energy is untested."}, "notes": ["The slab is bare and stoichiometric. A learned potential (PET-OMat) chose its cut and starting positions, from which r²SCAN+rVV10 relaxed it, with its middle held. A reconstruction may have been missed.", "The remaining notes are on the crystal's structure and ground state.", "The gap in r²SCAN+rVV10 is typically 20 to 30% too narrow, by our tests."], "caution": "The crystal's structure or ground state is in some doubt; see the notes after the results.", "values": {"surface_energy_J_per_m2": 0.23, "ionisation_energy_eV": 4.78, "electron_affinity_eV": 3.26, "ionisation_energy_hse06_eV": 4.99, "electron_affinity_hse06_eV": 2.92, "gap_at_face_eV": 1.52, "tensile_surface_stress_averaged_over_directions_N_per_m": 0.0, "outer_atoms_move_out_from_slab_middle_A": {"Tl": -0.15}}, "structure": {"cell": {"a": 8.156, "b": 9.096, "c": 16.223}, "sites": [["Tl", "8f", 0, 0.1627, 0.0498], ["Hg", "8e", 0.25, 0.3313, 0.25], ["As", "8f", 0, 0.0768, 0.3917], ["S", "8f", 0, 0.1403, 0.2591], ["S", "16g", 0.2191, 0.0774, 0.606]], "relaxed_in": "r²SCAN+rVV10", "starting_structure": "a measured one from the Crystallography Open Database", "slab": {"atoms": 48, "thickness_A": 32.4, "surface_cell": {"a": 6.11, "b": 6.11, "gamma": 96.2}}}, "ground_state": {"method": "r²SCAN+rVV10", "program": "dft", "energy_above_hull_meV_per_atom": 1, "magnetic_order": "none"}, "notes_on_the_results": {"notes": ["The cut breaks 10.8 Tl–S (3.50 Å) and 5.4 Tl–As (3.49 Å) bonds per nm², besides 2.7 Tl–Tl (3.37 Å) contacts, for the two new faces together.", "The values leave out spin–orbit coupling, which takes the crystal's gap from 1.52 to 1.49 eV, and can move both band edges.", "The remaining notes are on the crystal's structure and ground state.", "Learned potentials relaxed some other structures of this formula and put them higher, and DFT didn't calculate them, so one may still be lower."]}, "run_times": {"this_property": ["The learned potential PET-OMat, first guess at the structure, which DFT may not use (24 atoms): 18 s on 4 vCPUs (AMD EPYC).", "The learned potential PET-OMat, screening and relaxations of candidate slabs, 3 runs (at most 128 atoms): from 1.8 min (1 face) to 10 min (13 faces) on 16 vCPUs, summing to 14 min.", "r²SCAN+rVV10 relaxation in a fixed cell, 8 runs (cell with vacuum): from 10 s (24 atoms, 9 k-points, 5 steps) to 64 s (72 atoms, 3 k-points, 7 steps) on 16 vCPUs, summing to 4.9 min.", "r²SCAN+rVV10 single point, 4 runs (24 atoms): from 20 s (16 k-points, cell with vacuum) to 45 s (32 k-points) on 4 vCPUs, summing to 1.9 min.", "r²SCAN+rVV10 single point, 11 runs: from 9 s (24 atoms, 40 k-points) to 71 s (72 atoms, 8 k-points, cell with vacuum) on 16 vCPUs, summing to 6.1 min.", "r²SCAN+rVV10 single point with band energies, 4 runs (cell with vacuum): from 50 s (48 atoms, 16 k-points, bands at 13 k-points) to 2.4 min (72 atoms, 8 k-points, bands at 17 k-points) on 16 vCPUs, summing to 6.5 min.", "r²SCAN+rVV10 single point with band energies (24 atoms, 16 k-points, bands at 1 k-point): 40 s on 4 vCPUs (Intel Xeon).", "HSE06 single point with band energies (24 atoms, 16 k-points, bands at 5 k-points): 51 s on 32 vCPUs (Intel Xeon).", "HSE06 single point, 4 runs (cell with vacuum): from 16 s (24 atoms, 4 k-points) to 56 s (48 atoms, 2 k-points) on 16 vCPUs (AMD EPYC), summing to 2.9 min.", "Together these used 9.8 vCPU-hours.", "These runs were for 4 cuts of its faces together."]}}